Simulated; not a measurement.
{"series": "CH2C(O)CHC(CH2)O* → CH2C(O)CHC(CH)O* + H* on Ru(0001)", "what_changes": "the layer that covers the face", "about": "These values are gathered from the members' own records, and the series may have further members that aren't given here. A pair of members is compared in the methods that have both. The methods disagree on it if two put it in opposite orders, each by more than any stated margin, and it's otherwise too close to tell if one is within that margin. Signs are counted likewise. A percentage is null where the mean size is within the margin. Agreement between methods doesn't show that they're right.", "quantities": [{"quantity": "the top above the reactants, in eV", "methods_and_checks": ["Plane-wave PAW DFT. rev-vdW-DF2 made the structures and vibrations, from starts that learned potentials proposed, and r²SCAN+rVV10, optB88-vdW and RPBE are single points on those structures. optB88-vdW is close kin to rev-vdW-DF2, so their agreement shows little. RPBE has no dispersion, so it binds large fragments too weakly, to the slab and to each other. A star marks what is adsorbed. Energies are electronic, with no zero-point energy unless they say so. PET-MAD ran with D3 dispersion. A covered cell keeps its whole layer, and no barrier to getting through that is counted. Against 15 barriers of small molecules on Ru, Rh, Ir and NiAl, derived from measurements (three are those of functionals that match molecular beams, one of them RPBE), the mean absolute error was 0.41 eV (46% of the mean size) in rev-vdW-DF2, 0.50 (55%) in r²SCAN+rVV10, 0.35 (39%) in optB88-vdW and 0.16 (18%) in RPBE. On average rev-vdW-DF2 put the 7 from the gas 0.56 eV (77%) too low, the 5 splittings on the surface 0.29 eV (31%) too low and the 3 recombinations 0.28 eV (22%) too high. In rev-vdW-DF2, 29 differences between them of over 0.2 eV (0.87 on average) were 58% off, and 86% had the right sign. So rev-vdW-DF2 missed our pass mark (0.2 eV and 25%, with differences under 50% off and 85% right in sign). RPBE met it. Trends between faces are barely tested. No measured case had a halogen, a precursor or a large ligand, or was on Mo or a silicide. That check is of clean faces. Among spectators only two values were checked, water's binding among O on Ru and CO's barrier to burning among O on Rh (with 0.44 of a layer, against the measured 0.5), and the mean absolute error was 0.18 eV (20% of the mean size) in rev-vdW-DF2, 0.33 (37%) in r²SCAN+rVV10, 0.18 (21%) in optB88-vdW and 0.27 (30%) in RPBE. These are too few for a pass."], "members": [{"member": "none", "rev-vdW-DF2": 0.96, "r²SCAN+rVV10": 0.98, "optB88-vdW": 1.09, "RPBE": 1.13}, {"member": "CO*, 4 in the cell, or 3.9 a nm²", "rev-vdW-DF2": 1.07, "r²SCAN+rVV10": 1.04, "optB88-vdW": 1.11, "RPBE": 0.95}, {"member": "O*, 4 in the cell, or 3.9 a nm²", "note": "Its own record lists doubts. ", "rev-vdW-DF2": 1.33, "r²SCAN+rVV10": 1.35, "optB88-vdW": 1.44, "RPBE": 1.42}], "agreement": {"margin": 0.05, "all methods but RPBE": {"on_each_member's_sign": {"agree": 3, "disagree": 0}, "on_each_pair's_order": {"agree": 2, "disagree": 0, "too_close_to_tell": 1}}, "all methods": {"on_each_member's_sign": {"agree": 3, "disagree": 0}, "on_each_pair's_order": {"agree": 2, "disagree": 1}}, "r²SCAN+rVV10 against rev-vdW-DF2": {"on_each_member's_sign": {"agree": 3, "disagree": 0}, "on_each_pair's_order": {"agree": 3, "disagree": 0}, "mean_difference": 0.00333, "mean_absolute_difference_as_percent_of_the_mean_size": 2.1, "mean_absolute_difference_in_changes_between_members_as_percent_of_their_mean_size": 13.5}, "optB88-vdW against rev-vdW-DF2": {"on_each_member's_sign": {"agree": 3, "disagree": 0}, "on_each_pair's_order": {"agree": 2, "disagree": 0, "too_close_to_tell": 1}, "mean_difference": 0.0933, "mean_absolute_difference_as_percent_of_the_mean_size": 8.3, "mean_absolute_difference_in_changes_between_members_as_percent_of_their_mean_size": 24.3}, "RPBE against rev-vdW-DF2": {"on_each_member's_sign": {"agree": 3, "disagree": 0}, "on_each_pair's_order": {"agree": 2, "disagree": 1}, "mean_difference": 0.0467, "mean_absolute_difference_as_percent_of_the_mean_size": 11.3, "mean_absolute_difference_in_changes_between_members_as_percent_of_their_mean_size": 78.4}}}]}